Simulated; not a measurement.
{"formula": "Ca2MgSn3Te6", "space_group": "C2/m", "property": "refractive index and optical absorption", "method": {"name": "r²SCAN+rVV10 by independent particles, moved to HSE06's gap, without excitons, local fields, phonons or spin–orbit coupling", "program": "dft", "known_error": "In our tests on 54 crystals with direct gaps over 1.2 eV, it missed the refractive index measured below the gap by 3% on average, while Abbe numbers were about a quarter too high, and absorption near the edge was often only half the measured."}, "notes": ["If p, d or f levels of Te form a band edge, spin–orbit coupling mixes them, which can brighten a weak or forbidden transition, though not one that parity forbids, and can shrink the spread between polarisations.", "Coordinates of k are in the reciprocal axes of the conventional cell.", "The remaining notes are on the crystal's structure and ground state.", "Without spin–orbit coupling, a narrow gap in r²SCAN+rVV10 of a compound of Sb, Te, Hg or Tl can be too wide as well as too narrow."], "caution": "Some of these results are doubtful; see the notes after them.", "structure": {"cell": {"a": 19.424, "b": 4.456, "c": 8.95, "beta": 103.52}, "sites": [["Ca", "4i", 0.3347, 0, 0.6676], ["Mg", "2a", 0, 0, 0], ["Sn", "2c", 0, 0, 0.5], ["Sn", "4i", 0.3343, 0, 0.164], ["Te", "4i", 0.1578, 0, 0.0803], ["Te", "4i", 0.1671, 0, 0.5829], ["Te", "4i", 0.4977, 0, 0.2364]], "relaxed_in": "r²SCAN+rVV10", "starting_structure": "a calculated one from the Alexandria database"}, "values": {"refractive_index_at_long_wavelengths": 3.5, "electronic_permittivity": 12.3, "refractive_index_at_589_nm": 4.57, "refractive_index_at_589_nm_by_polarisation": {"at 25° from a": 4.38, "at 39° from c": 4.6, "along b": 4.72}, "birefringence_at_long_wavelengths": 0.066, "birefringence_at_589_nm": 0.337, "abbe_number": null, "onset_of_direct_absorption_at_1_per_μm_eV": 1.57, "onset_above_band_gap_eV": 0.74, "onset_of_direct_absorption_at_10_per_μm_eV": 2.03, "direct_absorption_at_589_nm_per_μm": 13, "efficiency_of_an_ideal_solar_cell_0.5_μm_thick_by_direct_absorption_percent": 14.2}, "ground_state": {"method": "r²SCAN+rVV10", "program": "dft", "energy_above_hull_meV_per_atom": 62, "magnetic_order": "none"}, "notes_on_the_results": {"notes": ["Every transition is moved up by 0.18 eV, which makes the least direct gap 1.34 eV, as in HSE06. The band gap in HSE06 is 0.83 eV, and without phonons nothing is absorbed between the two.", "The transition across r²SCAN+rVV10's least direct gap, at a point near k = (0.51, 0, −0.47), is weak: its Kane energy 2|p|²/m is 0.48 eV, as a mean over polarisations. The first transition at that point whose mean Kane energy is 1 eV or more lies 0.49 eV higher.", "Some polarisation reaches 1 per μm at 1.39 eV, and at 1.62 eV all of them do, a spread of 0.23 eV. The first polarisation lies nearly perpendicular to the ab plane and the last at 14° from a, 81° apart.", "Up to 8 eV, the mean ε₂, smoothed by 0.1 eV, has a peak of 25 at 3.9 eV.", "Light of 589 nm lies above the direct gap, so the index there is the real part of a complex one, which we haven't tested and which can change fast with the wavelength. The mean index rises by 0.0740 from 656 to 486 nm, for an Abbe number of 48.2, which doesn't count, since the crystal absorbs at or near those wavelengths.", "Sunlight (AM1.5G) offers 52.9 mA/cm² above the band gap of 0.83 eV, of which a film 500 nm thick on a mirror, with no reflection at its front, absorbs 29.3 by direct transitions. With only the radiative loss of a perfect absorber with that gap, a film's efficiency would be 14.2%. With so indirect a gap a real film also absorbs with a phonon's help, as silicon does, and could be far more efficient.", "Spin–orbit coupling, which is left out, narrows the least direct gap by 0.14 eV, and may move the onsets by as much.", "The onsets share the error of HSE06's gap. In our tests on 27 semiconductors to which it gave under 1 eV, HSE06 missed the measured gap by 0.2 eV on average."]}, "run_times": {"this_property": ["HSE06 single point with band energies (12 atoms, 36 k-points, bands at 7 k-points): 29 s on 16 vCPUs (AMD EPYC).", "r²SCAN+rVV10 single point with independent-particle optics (12 atoms, 96 k-points, 160 bands, k·p interpolation between the k-points): 42 s on 16 vCPUs (AMD EPYC).", "r²SCAN+rVV10 single point with independent-particle optics (12 atoms, 96 k-points, 1 k-point for the optics, 30 empty bands): 25 s on 16 vCPUs (AMD EPYC).", "Together these used 26 vCPU-minutes."]}}